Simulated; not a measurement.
{"formula": "Rb8Pt3O8", "space_group": "C2/m", "property": "orbital make-up of the electronic states", "method": {"name": "r²SCAN+rVV10, with Löwdin's projections of the states", "program": "our DFT code", "known_error": "In our tests on 61 crystals, our DFT code and VASP agreed within 0.05 eV on a centre and 1 point on a share nine times in ten, but another choice of orbitals often changes a share by 10 to 60% of itself, and typically moves a centre by 0.1 eV, or by 0.3 for an early metal's d and 0.7 for a metal's p."}, "notes": ["Our DFT code projects the states on free atoms' orbitals, made orthogonal by Löwdin's method, and our own script averages over energy, so counts and shares are approximate.", "A shell's centre is the mean energy of the middle 80% of its filled states, over all its element's atoms, and its marks are the means around their 10% and 90% points. Its count includes its share of the bonds, so a formally empty shell has one too.", "What a shell has below the lowest energy that is counted, as in the 2s bands of N, O and F, is left out, so its count can be short.", "Energies are from the valence-band top, and states are counted down to −12 eV, or −17 for Rb 4p. A shell may have gaps between its marks, so its centre is a mean and needn't be a level. Weight in a distant band can pull a mark far out, and the centre too.", "The shares of the highest filled and the lowest empty state are means over any states that are degenerate with them. Those within 0.3 eV can differ, since a flatter band nearby can outweigh that state.", "The rest of the states lies in shells that aren't named, such as most elements' outer s, or in no orbital, as between the atoms. Most metals' empty p shells aren't projected on, so their neighbours' counts and shares take in part of that weight.", "These states are calculated without spin–orbit coupling, which would split Pt 5d and Rb 4p, and could mix or swap the make-up of the band edges.", "The remaining notes are on the crystal's structure and ground state.", "The ground state's band edges weren't searched for again with spin–orbit coupling, so its gap with that may be too wide. The ground state's two gaps alone don't show whether spin–orbit coupling has inverted the bands.", "Without a U, the gap in r²SCAN+rVV10 of a compound with moments on an open d shell can be several times too narrow.", "With spin–orbit coupling a gap in r²SCAN+rVV10 is usually too narrow, unless the bands are inverted, so it needn't be nearer the real one than the gap without.", "The magnetic orders were compared without spin–orbit coupling, which is strong on Pt, and can change which is lowest.", "r²SCAN+rVV10 can choose the wrong magnetic order, or give one to a crystal that really has none."], "structure": {"cell": {"a": 19.984, "b": 5.709, "c": 8.04, "beta": 104.36}, "sites": [["Rb", "4i", 0.1067, 0, 0.4541], ["Rb", "4i", 0.1706, 0, 0.9556], ["Rb", "4i", 0.3005, 0, 0.729], ["Rb", "4i", 0.4764, 0, 0.251], ["Pt", "2a", 0, 0, 0], ["Pt", "4i", 0.317, 0, 0.3192], ["O", "4i", 0.023, 0, 0.7921], ["O", "4i", 0.2201, 0, 0.3052], ["O", "4i", 0.3138, 0, 0.0811], ["O", "4i", 0.3963, 0, 0.5073]], "relaxed_in": "r²SCAN+rVV10", "starting_structure": "a calculated one from the Alexandria database"}, "values": {"filled_shells": {"Rb 4p": {"electrons_per_atom": 6.0, "centre_eV": -11.2, "lower_mark_eV": -11.6, "upper_mark_eV": -10.8}, "Pt 5d": {"electrons_per_atom": 8.1, "centre_eV": -3.66, "lower_mark_eV": -6.0, "upper_mark_eV": -0.6}, "O 2p": {"electrons_per_atom": 5.0, "centre_eV": -3.36, "lower_mark_eV": -6.0, "upper_mark_eV": -0.7}}, "shares_within_0.3_eV_of_the_valence_band_top_percent": {"O 2p": 56, "Pt 5d": 38, "the rest": 7}, "shares_within_0.3_eV_of_the_conduction_band_bottom_percent": {"O 2p": 51, "Pt 5d": 45, "the rest": 4}, "shares_of_the_highest_filled_state_percent": {"O 2p": 56, "Pt 5d": 35, "the rest": 9}, "shares_of_the_lowest_empty_state_percent": {"O 2p": 50, "Pt 5d": 45, "the rest": 4}}, "ground_state": {"method": "r²SCAN+rVV10", "program": "our DFT code", "energy_above_hull_meV_per_atom": 79, "magnetic_order": "antiferromagnetic"}, "notes_on_the_results": {"notes": ["The highest energy at which Rb 4p holds most of the states is −10.68 eV, and the next band begins 3.70 eV above that."]}, "run_times": {"this_property": ["Our DFT code, r²SCAN+rVV10 single point with density of states (38 atoms, 48 k-points, 252-point k-mesh for the density of states, spin-polarised): 9.6 min on 16 vCPUs (Intel Xeon)."]}}